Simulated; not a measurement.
{"property": "formation energy and charge levels of a defect in a 2D semiconductor or insulator", "host": "monolayer PtSe₂ (1T)", "formula": "PtSe2", "defect": "a vacancy on a site of Pt beside a vacancy on a site of Se", "symbol": "v_Pt–v_Se", "series": ["Atoms on a site of Pt, beside a vacancy on a site of Se, in monolayer PtSe₂, with what is put in changing", "Monolayers with a vacancy on the site of a cation beside a vacancy on the site of an anion, with the host changing"], "method": "Plane-wave PAW DFT in our DFT code, on a free-standing monolayer that repeats only in its plane, with no symmetry and no vibrations. r²SCAN+rVV10 made 100 rough relaxations in a cell of 36 sites at one k-point, from different sites, remade bonds, random moves and net spins, and from the lowest neutral shapes among 120 relaxations in the learned potential PET-MAD and in another. r²SCAN+rVV10 relaxed the lowest few at each charge in the main cell of 75 sites at Γ, and HSE06, which has no dispersion here, relaxed the lowest few of those, and each charge's shape at the next. r²SCAN+rVV10 also tried HSE06's lowest. rev-vdW-DF2 relaxed only r²SCAN+rVV10's lowest, or failing that HSE06's. Each of these three functionals has its own lattice, which is held. Forces were brought under 0.025 eV/Å. The charges from −2 to +2 were tried. The screened hybrid is a single point on HSE06's structure. It is r²SCAN with a share of exact exchange that follows the sheet's calculated screening, from 6% at short range to 100% at long range. Spin–orbit coupling is only in the values that name it, which are single points with any moment along the normal. Each listed charge's lowest state in the main cell was tested by our DFT code's search for lower electronic states. A charged cell is corrected to a lone defect by our own form of the dielectric-slab correction (after Komsa and others, Phys. Rev. X 4, 031044), with r²SCAN+rVV10's static polarisabilities and the far atoms' potentials.", "lab_check_and_known_error": "This kind missed its lab check for levels, sites and ionisation energies, and passed it for the type of doping. The levels were measured by tunnelling in Mo and W dichalcogenides on substrates, while these sheets are free, and are themselves uncertain by 0.1 to 0.35 eV. With spin–orbit shifts added, HSE06's one-electron levels missed 21 measured depths by 0.30 eV on average (14% of the gap, against a mark of 10%), mostly by being shallower, and ordered 87% of clearly different pairs rightly. Its charge transition levels missed 12 by 0.29 eV (15%), the screened hybrid's by 0.27 (14%), and both ordered only 55% rightly. HSE06 had the measured type of doping in 24 of 26 cases, and the site, shape or spin in 10 of 14, some of them measured on thicker crystals, and two hosts' ionisation energies missed by 3% on average. Before doubtful measurements were set aside those were 25 of 29, 10 of 15 and, for three hosts, 6%. No formation energy was checked against a measurement. In r²SCAN+rVV10, and mostly in Mo and W dichalcogenides, a cell about twice as large moved formation energies and levels by 0.02 eV on average (under 1% of the mean energy or gap), though a shallow carrier's can move by 0.2. In that functional VASP repeated 49 formation energies to 0.02 eV on average (0.7% of their mean size), and 99 levels to under 0.01 eV (0.3% of the gap). In 59 cases from across this kind, a search with three times the starts found an HSE06 state that was over 0.1 eV lower (4% of a typical gap) at 10 of 195 charges, by up to 0.85 eV, though at none in a Mo or W dichalcogenide.", "definitions": "A defect counts as named while its guests stay near their sites and no other atom leaves its own by most of a bond. Other defects of the same atoms, such as swaps, weren't searched in full. Charge transition levels are thermodynamic, between the lowest shapes and spins found at each charge, and include the weakly screened energy of charging a sheet in vacuum. Of the band gaps, only the screened hybrid's and G₀W₀'s have that energy too, so a level just beyond another method's edge (a negative depth) can be inside a free sheet's gap. The screened hybrid's depths can be a few tenths of an eV too large, as its gap is mostly wider than G₀W₀'s and lacks spin–orbit coupling. A substrate or a dielectric would narrow the gap, and make donors and acceptors shallower. A carrier spreads over the cell if its mean weight on the outer half of the atoms is over 60% of that on all. A charge that is only such a carrier isn't counted, and a method that doesn't hold a charge has no value for its levels. A defect that is positive at mid-gap acts as a donor, and one that is negative as an acceptor, while a neutral one may still be a deep trap. There two charges are given where a level lies within 0.1 eV, and a neutral defect's spread carrier counts as given up. The screening length is 2π times the in-plane polarisability. One-electron levels are Kohn–Sham eigenvalues above that method's valence band, aligned by the far atoms with no charge correction. They're among the ten bands on either side of the last filled one, less those that spread over the cell. Without spin or spin–orbit coupling each holds two electrons. HSE06's solid reservoirs have r²SCAN+rVV10's cells, which are scaled to its own minimum unless they hold layers, chains or molecules. In a limit that is rich in one of the host's elements, the monolayer sets the other's, and no further compound is considered. A method in which the monolayer is unstable against its elements has no such limits. Heights count from the bent sheet, and nearest atoms are in Å from the defect's middle, with z along the normal. Moments are Hirshfeld's. A small v is a vacancy.", "notes": ["HSE06 suits metals poorly, so its formation energies that rest on metallic Pt are less sure, though the levels don't rest on that. In HSE06, r²SCAN+rVV10 and rev-vdW-DF2 that metal has a cohesion of about 4.9, 6.1 and 5.9 eV an atom.", "v_Pt–v_Se(+2) has another spin within 0.05 eV in HSE06, so its spin is undecided.", "v_Pt–v_Se(+2) has opposed moments in HSE06, which favours them, so it may be a broken-symmetry stand-in for the true spin state. Its largest moment is 0.7 μB there, and 0.5 in r²SCAN+rVV10.", "v_Pt–v_Se(+2) fits the model of its charge poorly, so its correction is less sure.", "v_Pt–v_Se(0) has opposed moments in HSE06, which favours them, so it may be a broken-symmetry stand-in for the true spin state. Its largest moment is 0.4 μB there, and 0.0 in r²SCAN+rVV10, where a search found a state only 5 meV lower, probably with moments.", "v_Pt–v_Se(-2) is counted, in r²SCAN+rVV10 and the runs that start from it, with another shape. There: A site of Pt is empty, and around it Se–Se is 2.46, 3.52 (×2), 3.55, 3.62, 3.71 (×2) and 4.12 Å, against 3.40 and 3.68 Å in the perfect sheet. A site of Se is empty, and around it Pt–Pt is 3.65 Å, against 3.68 Å in the perfect sheet. The two sites are 2.50 Å apart. Of the host's atoms, these have drawn together: Se–Se from 3.40 to 2.46 Å.", "v_Pt–v_Se(-2) fits the model of its charge poorly, so its correction is less sure."], "host_values": {"lattice_constants_Å": {"HSE06": [3.692], "r²SCAN+rVV10": [3.684], "rev-vdW-DF2": [3.719]}, "bonds_in_HSE06_Å": {"Pt–Se": [2.5]}, "band_gap_eV": {"HSE06": 1.98, "screened hybrid": 2.47, "r²SCAN+rVV10": 1.57, "rev-vdW-DF2": 1.3, "r²SCAN+rVV10 with spin–orbit coupling": 1.4, "G₀W₀ from r²SCAN, on HSE06's structure": 2.35}, "valence_band_from_the_vacuum_eV": {"HSE06": -6.13, "screened hybrid": -6.44, "r²SCAN+rVV10": -5.95, "rev-vdW-DF2": -5.86, "r²SCAN+rVV10 with spin–orbit coupling": -5.75}, "static_screening_length_in_r²SCAN+rVV10_Å": 45.9, "formation_energy_eV_per_formula_unit": {"HSE06": -1.55, "r²SCAN+rVV10": -1.06, "rev-vdW-DF2": -0.88}}, "formation_energy_when_neutral_eV": {"caution": "Some of these results are doubtful; see the notes after them.", "from fcc Pt and solid Se (P3_121)": {"HSE06": 4.73, "r²SCAN+rVV10": 4.56, "rev-vdW-DF2": 4.01}, "Pt-rich": {"HSE06": 3.96, "r²SCAN+rVV10": 4.03, "rev-vdW-DF2": 3.57}, "Se-rich": {"HSE06": 3.18, "r²SCAN+rVV10": 3.5, "rev-vdW-DF2": 3.13}, "notes_on_the_results": {"caution": ["The defect overlaps its images, so this value depends on the cell's size. In r²SCAN+rVV10 it moves by +0.18 eV from Γ to the zone's boundary."]}}, "energy_to_part_it_into_its_two_neutral_defects_eV": {"HSE06": 1.18, "r²SCAN+rVV10": 1.01, "rev-vdW-DF2": 0.94}, "charge_with_the_Fermi_level_at_mid_gap": {"HSE06": "0", "screened hybrid": "0", "r²SCAN+rVV10": "0", "rev-vdW-DF2": "0"}, "charges_stable_within_the_gap": {"HSE06": [1, 0, -1], "screened hybrid": [1, 0, -1]}, "charge_transition_levels": [{"transition": "(+2/+1)", "from_the_vacuum_eV": {"HSE06": -6.54, "screened hybrid": -6.55, "r²SCAN+rVV10": -6.54, "rev-vdW-DF2": -6.53, "r²SCAN+rVV10 with spin–orbit coupling": -6.52}, "above_the_valence_band_eV": {"HSE06": -0.41, "screened hybrid": -0.1, "r²SCAN+rVV10": -0.59, "rev-vdW-DF2": -0.66, "r²SCAN+rVV10 with spin–orbit coupling": -0.77}, "below_the_conduction_band_eV": {"HSE06": 2.39, "screened hybrid": 2.58, "r²SCAN+rVV10": 2.16, "rev-vdW-DF2": 1.97, "r²SCAN+rVV10 with spin–orbit coupling": 2.17}}, {"transition": "(+1/0)", "from_the_vacuum_eV": {"HSE06": -5.81, "screened hybrid": -5.8, "r²SCAN+rVV10": -5.72, "rev-vdW-DF2": -5.73, "r²SCAN+rVV10 with spin–orbit coupling": -5.72}, "above_the_valence_band_eV": {"HSE06": 0.33, "screened hybrid": 0.64, "r²SCAN+rVV10": 0.23, "rev-vdW-DF2": 0.13, "r²SCAN+rVV10 with spin–orbit coupling": 0.03}, "below_the_conduction_band_eV": {"HSE06": 1.65, "screened hybrid": 1.84, "r²SCAN+rVV10": 1.35, "rev-vdW-DF2": 1.17, "r²SCAN+rVV10 with spin–orbit coupling": 1.36}}, {"transition": "(0/-1)", "from_the_vacuum_eV": {"HSE06": -4.59, "screened hybrid": -4.65, "r²SCAN+rVV10": -4.65, "rev-vdW-DF2": -4.64, "r²SCAN+rVV10 with spin–orbit coupling": -4.64}, "above_the_valence_band_eV": {"HSE06": 1.54, "screened hybrid": 1.79, "r²SCAN+rVV10": 1.3, "rev-vdW-DF2": 1.23, "r²SCAN+rVV10 with spin–orbit coupling": 1.11}, "below_the_conduction_band_eV": {"HSE06": 0.44, "screened hybrid": 0.68, "r²SCAN+rVV10": 0.28, "rev-vdW-DF2": 0.08, "r²SCAN+rVV10 with spin–orbit coupling": 0.28}}, {"transition": "(-1/-2)", "caution": "Some of these results are doubtful; see the notes after them.", "from_the_vacuum_eV": {"HSE06": -3.87, "screened hybrid": -3.79, "r²SCAN+rVV10": -3.84, "rev-vdW-DF2": -3.9, "r²SCAN+rVV10 with spin–orbit coupling": -3.87}, "above_the_valence_band_eV": {"HSE06": 2.26, "screened hybrid": 2.65, "r²SCAN+rVV10": 2.11, "rev-vdW-DF2": 1.96, "r²SCAN+rVV10 with spin–orbit coupling": 1.88}, "below_the_conduction_band_eV": {"HSE06": -0.29, "screened hybrid": -0.18, "r²SCAN+rVV10": -0.54, "rev-vdW-DF2": -0.65, "r²SCAN+rVV10 with spin–orbit coupling": -0.49}, "notes_on_the_results": {"caution": ["At the charge -2, r²SCAN+rVV10 has another shape or spin than HSE06, and rev-vdW-DF2 starts from that."]}}], "agreement_of_the_methods": "HSE06, r²SCAN+rVV10 and rev-vdW-DF2 agree on the sign of the formation energy from the elements, and span 0.72 eV, or 15% of the largest. HSE06, screened hybrid, r²SCAN+rVV10 and rev-vdW-DF2 agree on its charge at mid-gap. From the vacuum, the 4 functionals' (+2/+1) levels span 0.02 eV, or 1% of HSE06's gap. From the vacuum, the 4 functionals' (+1/0) levels span 0.09 eV, or 5% of HSE06's gap. From the vacuum, the 4 functionals' (0/-1) levels span 0.06 eV, or 3% of HSE06's gap. From the vacuum, the 4 functionals' (-1/-2) levels span 0.11 eV, or 6% of HSE06's gap.", "states": [{"charge": 2, "method": "HSE06", "net_spin_μB": 0, "structure": "A site of Pt is empty, and around it Se–Se is 2.41 (×2), 3.28, 3.40, 3.61 (×2) and 3.78 (×2) Å, against 3.37 and 3.69 Å in the perfect sheet. A site of Se is empty, and around it Pt–Pt is 3.71 Å, against 3.69 Å in the perfect sheet. The two sites are 2.50 Å apart. Of the host's atoms, these have drawn together: Se–Se from 3.37 to 2.41 Å (×2). The sheet bends by 0.2 Å across the cell.", "largest_moments_μB": ["Se 0.66", "Se -0.18", "Pt -0.15", "Se -0.15", "Pt -0.12", "Se -0.06"], "one_electron_levels_in_the_gap_eV": {"HSE06": ["0.94: up, empty, 66% on Se, 34% on Pt", "1.54: up, empty, 62% on Se, 38% on Pt", "1.73: up, empty, 70% on Se, 30% on Pt", "0.36: down, filled, 70% on Se, 30% on Pt", "0.75: down, empty, 85% on Se, 15% on Pt", "1.07: down, empty, 60% on Se, 40% on Pt", "1.65: down, empty, 72% on Se, 28% on Pt", "1.88: down, empty, 66% on Se, 34% on Pt"], "r²SCAN+rVV10 with spin–orbit coupling": ["0.05: filled", "0.22: empty", "0.28: empty", "0.60: empty", "0.79: empty", "1.03: empty", "1.08: empty", "1.27 (×2): empty"]}, "charge_correction_eV": 2.9, "nearest_atoms": ["Se -1.64 -0.30 -0.84", "Se 1.64 -0.29 -0.84", "Se -1.70 -1.91 0.95", "Se 1.70 -1.91 0.95", "Pt 1.85 1.99 0.18", "Pt -1.85 2.00 0.18", "Se 0.00 -3.57 -1.77", "Se 0.00 2.99 -1.10", "Pt 1.83 -4.17 -0.22", "Pt -1.83 -4.17 -0.22", "Se -1.86 4.16 1.35", "Se 1.86 4.16 1.35", "Se -3.77 1.00 1.42", "Se 3.78 1.00 1.41", "Pt 3.84 -1.09 0.02", "Pt -3.84 -1.09 0.02"], "next_states_found": [{"higher_by_eV": {"HSE06": 0.02}, "net_spin_μB": 2, "structure": "A site of Pt is empty, and around it Se–Se is 2.41 (×2), 3.29, 3.40, 3.58 (×2) and 3.75 (×2) Å, against 3.37 and 3.69 Å in the perfect sheet. A site of Se is empty, and around it Pt–Pt is 3.70 Å, against 3.69 Å in the perfect sheet. The two sites are 2.50 Å apart. Of the host's atoms, these have drawn together: Se–Se from 3.37 to 2.41 Å (×2). The sheet bends by 0.2 Å across the cell."}, {"higher_by_eV": {"HSE06": 0.08}, "net_spin_μB": 0, "structure": "A site of Pt is empty, and around it Se–Se is 2.42 (×2), 3.28, 3.35, 3.38 (×2), 3.71 and 3.75 Å, against 3.37 and 3.69 Å in the perfect sheet. A site of Se is empty, and around it Pt–Pt is 3.80 Å, against 3.69 Å in the perfect sheet. The two sites are 2.50 Å apart. Of the host's atoms, these have drawn together: Se–Se from 3.37 to 2.41 Å and Se–Se from 3.37 to 2.42 Å. The sheet bends by 0.3 Å across the cell."}]}, {"charge": 1, "method": "HSE06", "net_spin_μB": 1, "structure": "A site of Pt is empty, and around it Se–Se is 2.40 (×2), 3.28, 3.37, 3.61 (×2) and 3.80 (×2) Å, against 3.37 and 3.69 Å in the perfect sheet. A site of Se is empty, and around it Pt–Pt is 3.69 Å, against 3.69 Å in the perfect sheet. The two sites are 2.50 Å apart. Of the host's atoms, these have drawn together: Se–Se from 3.37 to 2.40 Å (×2). The sheet bends by 0.2 Å across the cell.", "largest_moments_μB": ["Se 0.20", "Pt 0.17", "Se 0.16", "Pt 0.13", "Se 0.07", "Se 0.06"], "one_electron_levels_in_the_gap_eV": {"HSE06": ["0.25: up, filled, 79% on Se, 21% on Pt", "0.40: up, filled, 77% on Se, 23% on Pt", "1.04: up, empty, 60% on Se, 40% on Pt", "1.68: up, empty, 72% on Se, 28% on Pt", "0.37: down, filled, 87% on Se, 13% on Pt", "0.96: down, empty, 65% on Se, 35% on Pt", "1.55: down, empty, 61% on Se, 39% on Pt", "1.75: down, empty, 70% on Se, 30% on Pt"], "r²SCAN+rVV10 with spin–orbit coupling": ["0.15: filled", "0.18: filled", "0.39: empty", "0.65: empty", "0.87: empty", "1.06: empty", "1.11: empty", "1.29 (×2): empty"]}, "charge_correction_eV": 0.74, "nearest_atoms": ["Se -1.64 -0.30 -0.86", "Se 1.64 -0.29 -0.86", "Se 1.69 -1.90 0.92", "Se -1.69 -1.90 0.92", "Pt 1.84 1.99 0.17", "Pt -1.85 1.99 0.17", "Se 0.00 -3.59 -1.79", "Se 0.00 2.99 -1.13", "Se -1.86 4.16 1.34", "Se 1.86 4.16 1.34", "Pt 1.84 -4.18 -0.21", "Pt -1.84 -4.18 -0.21", "Se -3.76 1.00 1.41", "Se 3.76 1.00 1.40", "Pt 3.83 -1.08 0.01", "Pt -3.83 -1.09 0.01"], "next_states_found": [{"higher_by_eV": {"HSE06": 0.23}, "net_spin_μB": 3, "structure": "A site of Pt is empty, and around it Se–Se is 2.41 (×2), 3.29, 3.44, 3.58 (×2) and 3.74 (×2) Å, against 3.37 and 3.69 Å in the perfect sheet. A site of Se is empty, and around it Pt–Pt is 3.75 Å, against 3.69 Å in the perfect sheet. The two sites are 2.50 Å apart. Of the host's atoms, these have drawn together: Se–Se from 3.37 to 2.40 Å and Se–Se from 3.37 to 2.41 Å. The sheet bends by 0.2 Å across the cell."}]}, {"charge": 0, "method": "HSE06", "net_spin_μB": 0, "structure": "A site of Pt is empty, and around it Se–Se is 2.40 (×2), 3.29, 3.39, 3.60 (×2) and 3.81 (×2) Å, against 3.37 and 3.69 Å in the perfect sheet. A site of Se is empty, and around it Pt–Pt is 3.70 Å, against 3.69 Å in the perfect sheet. The two sites are 2.50 Å apart. Of the host's atoms, these have drawn together: Se–Se from 3.37 to 2.40 Å (×2). The sheet bends by 0.2 Å across the cell.", "largest_moments_μB": ["Se -0.37", "Se 0.37", "Pt 0.31", "Pt -0.31", "Se 0.06", "Se -0.06"], "one_electron_levels_in_the_gap_eV": {"HSE06": ["0.26: up, filled, 76% on Se, 24% on Pt", "0.39: up, filled, 80% on Se, 20% on Pt", "1.50: up, empty, 65% on Se, 35% on Pt", "1.81: up, empty, 66% on Se, 34% on Pt", "0.26: down, filled, 76% on Se, 24% on Pt", "0.39: down, filled, 80% on Se, 20% on Pt", "1.50: down, empty, 65% on Se, 35% on Pt", "1.81: down, empty, 66% on Se, 34% on Pt"], "r²SCAN+rVV10 with spin–orbit coupling": ["0.22 (×2): filled", "0.37 (×2): filled", "0.86 (×2): empty", "1.10 (×2): empty"]}, "nearest_atoms": ["Se 1.65 -0.27 -0.84", "Se -1.64 -0.27 -0.84", "Se 1.69 -1.90 0.93", "Se -1.69 -1.90 0.93", "Pt -1.85 1.99 0.20", "Pt 1.85 1.99 0.20", "Se 0.00 2.97 -1.07", "Se 0.00 -3.57 -1.77", "Pt 1.84 -4.17 -0.20", "Pt -1.84 -4.17 -0.20", "Se 1.87 4.17 1.34", "Se -1.87 4.17 1.34", "Se 3.79 1.01 1.40", "Se -3.79 1.01 1.40", "Pt 3.84 -1.08 0.01", "Pt -3.84 -1.08 0.01"], "next_states_found": [{"higher_by_eV": {"HSE06": 0.09}, "net_spin_μB": 2, "structure": "A site of Pt is empty, and around it Se–Se is 2.39 (×2), 3.29, 3.41, 3.61 (×2) and 3.80 (×2) Å, against 3.37 and 3.69 Å in the perfect sheet. A site of Se is empty, and around it Pt–Pt is 3.74 Å, against 3.69 Å in the perfect sheet. The two sites are 2.50 Å apart. Of the host's atoms, these have drawn together: Se–Se from 3.37 to 2.39 Å (×2). The sheet bends by 0.2 Å across the cell."}, {"higher_by_eV": {"HSE06": 0.4}, "net_spin_μB": 0, "structure": "A site of Pt is empty, and around it Se–Se is 2.39, 3.32, 3.34, 3.47, 3.55, 3.72, 3.78 and 3.82 Å, against 3.37 and 3.69 Å in the perfect sheet. A site of Se is empty, and around it Pt–Pt is 3.77 Å, against 3.69 Å in the perfect sheet. The two sites are 2.50 Å apart. Of the host's atoms, these have drawn together: Se–Se from 3.37 to 2.39 Å. The sheet bends by 0.3 Å across the cell."}]}, {"charge": -1, "method": "HSE06", "net_spin_μB": 1, "structure": "A site of Pt is empty, and around it Se–Se is 2.42 (×2), 3.28, 3.36, 3.58 (×2) and 3.83 (×2) Å, against 3.37 and 3.69 Å in the perfect sheet. A site of Se is empty, and around it Pt–Pt is 3.70 Å, against 3.69 Å in the perfect sheet. The two sites are 2.50 Å apart. Of the host's atoms, these have drawn together: Se–Se from 3.37 to 2.42 Å (×2). The sheet bends by 0.2 Å across the cell.", "largest_moments_μB": ["Se 0.28", "Se 0.28", "Pt 0.23", "Pt 0.23"], "one_electron_levels_in_the_gap_eV": {"HSE06": ["0.27: up, filled, 77% on Se, 23% on Pt", "0.40: up, filled, 81% on Se, 19% on Pt", "0.71: up, filled, 63% on Se, 37% on Pt", "1.72: up, empty, 72% on Se, 28% on Pt", "0.33: down, filled, 87% on Se, 13% on Pt", "0.96: down, filled, 67% on Se, 33% on Pt", "1.65: down, empty, 60% on Se, 40% on Pt", "1.78: down, empty, 69% on Se, 32% on Pt"], "r²SCAN+rVV10 with spin–orbit coupling": ["0.20: filled", "0.29: filled", "0.36: filled", "0.55: filled", "0.69: filled", "1.08: empty", "1.12: empty", "1.22: empty"]}, "charge_correction_eV": 0.71, "nearest_atoms": ["Se 1.64 -0.24 -0.83", "Se -1.64 -0.24 -0.83", "Se -1.68 -1.91 0.93", "Se 1.68 -1.91 0.93", "Pt -1.85 1.99 0.18", "Pt 1.85 1.99 0.17", "Se 0.00 2.98 -1.08", "Se 0.00 -3.57 -1.77", "Pt -1.83 -4.18 -0.20", "Pt 1.83 -4.18 -0.20", "Se -1.87 4.18 1.33", "Se 1.87 4.18 1.33", "Se 3.79 1.02 1.38", "Se -3.79 1.02 1.38", "Pt 3.82 -1.07 0.00", "Pt -3.82 -1.07 0.00"], "next_states_found": [{"higher_by_eV": {"HSE06": 0.09}, "net_spin_μB": 1, "structure": "A site of Pt is empty, and around it Se–Se is 2.39, 2.86, 3.33, 3.43, 3.57, 3.59, 3.78 and 3.93 Å, against 3.37 and 3.69 Å in the perfect sheet. A site of Se is empty, and around it Pt–Pt is 3.71 Å, against 3.69 Å in the perfect sheet. The two sites are 2.50 Å apart. Of the host's atoms, these have drawn together: Se–Se from 3.37 to 2.39 Å. The sheet bends by 0.2 Å across the cell."}, {"higher_by_eV": {"HSE06": 0.28}, "net_spin_μB": 3, "structure": "A site of Pt is empty, and around it Se–Se is 2.38, 2.95, 3.37, 3.49, 3.57, 3.63, 3.76 and 3.95 Å, against 3.37 and 3.69 Å in the perfect sheet. A site of Se is empty, and around it Pt–Pt is 3.72 Å, against 3.69 Å in the perfect sheet. The two sites are 2.50 Å apart. Of the host's atoms, these have drawn together: Se–Se from 3.37 to 2.38 Å. The sheet bends by 0.2 Å across the cell."}]}, {"charge": -2, "method": "HSE06", "net_spin_μB": 0, "structure": "A site of Pt is empty, and around it Se–Se is 2.39 (×2), 3.27, 3.44, 3.60 (×2) and 3.79 (×2) Å, against 3.37 and 3.69 Å in the perfect sheet. A site of Se is empty, and around it Pt–Pt is 3.62 Å, against 3.69 Å in the perfect sheet. The two sites are 2.50 Å apart. Of the host's atoms, these have drawn together: Se–Se from 3.37 to 2.39 Å (×2). Of the host's atoms, these have drawn apart: Pt–Se from 2.50 to 3.24 Å (×2). The sheet bends by 0.2 Å across the cell.", "one_electron_levels_in_the_gap_eV": {"HSE06": ["0.15: filled, 73% on Se, 27% on Pt", "0.26: filled, 86% on Se, 14% on Pt", "0.63: filled, 76% on Se, 24% on Pt", "0.79: filled, 72% on Se, 28% on Pt", "1.71: empty, 71% on Se, 29% on Pt"], "r²SCAN+rVV10 with spin–orbit coupling": ["0.23 (×2): filled", "0.50 (×2): filled", "0.61 (×2): filled", "0.70 (×2): filled", "1.17 (×2): empty", "1.32 (×2): empty"]}, "charge_correction_eV": 2.91, "nearest_atoms": ["Se 1.63 -0.27 -0.75", "Se -1.63 -0.27 -0.75", "Se 1.72 -1.93 0.98", "Se -1.72 -1.93 0.98", "Pt -1.81 1.92 0.30", "Pt 1.81 1.92 0.30", "Se 0.00 2.90 -1.00", "Se 0.00 -3.55 -1.73", "Pt 1.84 -4.17 -0.17", "Pt -1.84 -4.17 -0.17", "Se -1.91 4.15 1.28", "Se 1.91 4.15 1.28", "Se 3.82 1.04 1.37", "Se -3.82 1.04 1.37", "Pt 3.84 -1.07 0.02", "Pt -3.84 -1.07 0.02"], "next_states_found": [{"higher_by_eV": {"HSE06": 0.09}, "net_spin_μB": 0, "structure": "A site of Pt is empty, and around it Se–Se is 2.38, 2.86, 3.32, 3.46, 3.57, 3.60, 3.76 and 3.93 Å, against 3.37 and 3.69 Å in the perfect sheet. A site of Se is empty, and around it Pt–Pt is 3.67 Å, against 3.69 Å in the perfect sheet. The two sites are 2.50 Å apart. Of the host's atoms, these have drawn together: Se–Se from 3.37 to 2.38 Å. Of the host's atoms, these have drawn apart: Pt–Se from 2.50 to 3.26 Å. Its moments are opposed (a broken-symmetry state), so this isn't a true gap between multiplets."}, {"higher_by_eV": {"HSE06": 0.15}, "net_spin_μB": 0, "structure": "A site of Pt is empty, and around it Se–Se is 2.38, 3.52 (×2), 3.57, 3.61, 3.69, 3.71 and 4.13 Å, against 3.37 and 3.69 Å in the perfect sheet. A site of Se is empty, and around it Pt–Pt is 3.63 Å, against 3.69 Å in the perfect sheet. The two sites are 2.50 Å apart. Of the host's atoms, these have drawn together: Se–Se from 3.37 to 2.38 Å. Of the host's atoms, these have drawn apart: Pt–Se from 2.50 to 3.11 Å."}]}], "lowest_neutral_shapes_of_the_search": [{"method": "r²SCAN+rVV10, roughly, in the small cell", "above_the_lowest_eV": 0.0, "net_spin_μB": 0, "structure": "A site of Pt is empty, and around it Se–Se is 2.47, 2.51, 3.27, 3.34, 3.59, 3.61, 3.80 and 3.85 Å, against 3.40 and 3.68 Å in the perfect sheet. A site of Se is empty, and around it Pt–Pt is 3.59 Å, against 3.68 Å in the perfect sheet. The two sites are 2.50 Å apart. Of the host's atoms, these have drawn together: Se–Se from 3.40 to 2.47 Å and Se–Se from 3.40 to 2.51 Å. The sheet bends by 0.2 Å across the cell."}, {"method": "r²SCAN+rVV10, roughly, in the small cell", "above_the_lowest_eV": 0.24, "net_spin_μB": 0, "structure": "A site of Pt is empty, and around it Se–Se is 2.43, 3.40, 3.52, 3.54, 3.61, 3.73, 3.77 and 3.90 Å, against 3.40 and 3.68 Å in the perfect sheet. A site of Se is empty, and around it Pt–Pt is 3.75 Å, against 3.68 Å in the perfect sheet. The two sites are 2.50 Å apart. Of the host's atoms, these have drawn together: Se–Se from 3.40 to 2.43 Å. The sheet bends by 0.2 Å across the cell."}, {"method": "r²SCAN+rVV10, roughly, in the small cell", "above_the_lowest_eV": 0.65, "net_spin_μB": 4, "structure": "A site of Pt is empty, and around it Se–Se is 2.44, 3.05, 3.39, 3.43, 3.46, 3.51, 3.57 and 3.72 Å, against 3.40 and 3.68 Å in the perfect sheet. A site of Se is empty, and around it Pt–Pt is 3.69 Å, against 3.68 Å in the perfect sheet. The two sites are 2.50 Å apart. Of the host's atoms, these have drawn together: Se–Se from 3.40 to 2.44 Å."}], "run_times": ["r²SCAN+rVV10 single point in our DFT code (36 atoms): 16 s on 4 vCPUs (AMD EPYC).", "r²SCAN+rVV10 rough relaxations of the search, up to eight in turn, in our DFT code, 25 runs (34 atoms): 86 to 1,023 s each on 4 vCPUs (AMD EPYC, Intel Xeon).", "relaxations with a learned potential, and not DFT (34 atoms): 8 s on one shared H100.", "relaxations with the learned potential PET-MAD, and not DFT (34 atoms): 49 s on 16 vCPUs (Intel Xeon).", "r²SCAN+rVV10 single point in our DFT code, 7 runs (73 to 75 atoms): 33 to 138 s each on 16 vCPUs (AMD EPYC, Intel Xeon, Intel Xeon 6975P-C).", "r²SCAN+rVV10 relaxation in our DFT code, 22 runs (73 atoms): 52 to 475 s each on 16 vCPUs (AMD EPYC, Intel Xeon).", "HSE06 single point in our DFT code (75 atoms): 15 s on one H200.", "HSE06 relaxation in our DFT code, 22 runs (73 atoms): 10 to 20 s each on one H200.", "HSE06 relaxation in our DFT code (73 atoms): 11 s on one H100.", "HSE06 search for a lower electronic state in our DFT code (73 atoms): 29 s on one H100.", "HSE06 search for a lower electronic state in our DFT code, 3 runs (73 atoms): 396 to 2,002 s each on 32 vCPUs (AMD EPYC, Intel Xeon).", "r²SCAN+rVV10 search for a lower electronic state in our DFT code, 8 runs (73 atoms): 265 to 1,408 s each on 16 vCPUs (AMD EPYC, Intel Xeon, Intel Xeon 6975P-C).", "screened hybrid single point in our DFT code (75 atoms): 23 s on one H200.", "screened hybrid single point with a search for a lower electronic state in our DFT code, 3 runs (73 atoms): 79 to 91 s each on one H200.", "rev-vdW-DF2 single point in our DFT code (75 atoms): 21 s on 16 vCPUs (AMD EPYC).", "rev-vdW-DF2 relaxation with a search for a lower electronic state in our DFT code, 5 runs (73 atoms): 68 to 244 s each on 16 vCPUs (AMD EPYC, Intel Xeon, Intel Xeon 6975P-C).", "r²SCAN+rVV10 spin–orbit single point in our DFT code (75 atoms): 12 s on one H100.", "r²SCAN+rVV10 spin–orbit single point with a search for a lower electronic state in our DFT code (73 atoms): 39 s on one H100.", "HSE06 search for a lower electronic state in our DFT code, 4 runs (73 atoms): 22 to 29 s each on one H200.", "r²SCAN+rVV10 spin–orbit single point with a search for a lower electronic state in our DFT code, 2 runs (73 atoms): 28 to 29 s each on one H200.", "screened hybrid single point with a search for a lower electronic state in our DFT code, in which at least one calculation stopped for want of memory (73 atoms): 2,125 s on 16 vCPUs (AMD EPYC).", "screened hybrid single point with a search for a lower electronic state in our DFT code (73 atoms): 2,753 s on 60 vCPUs (Intel Xeon).", "r²SCAN+rVV10 spin–orbit single point with a search for a lower electronic state in our DFT code, 2 runs (73 atoms): 174 to 462 s each on 32 vCPUs (AMD EPYC, AMD EPYC 9755).", "screened hybrid single point with a search for a lower electronic state in our DFT code (73 atoms): 4,970 s on 16 vCPUs (Intel Xeon)."]}